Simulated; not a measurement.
{"formula": "Tm2CdS4", "space_group": "Fd-3m", "property": "relaxed structure and ground state", "method": {"name": "AM05", "program": "VASP 6.6.1", "in_general": "The crystal is relaxed with density functional theory in VASP, a plane-wave PAW code, using AM05, a GGA functional, with spin. DFT starts from a learned potential's guess (PET-MAD or PET-OMat) where that lies near the starting structure, and from the starting structure too where the guess goes far. A few collinear magnetic orders are tried wherever a moment survives, and the relaxation keeps the starting symmetry unless such an order lowers it. All this is at 0 K, for perfectly ordered crystals, without zero-point energy, spin–orbit coupling, a Hubbard U or long-range dispersion forces. VASP gives the energies, forces and stresses, and our own optimiser moves the atoms and the cell, with the stress corrected for the finite cutoff.", "caveats": ["Tm's empty 4f level may really lie below the conduction band, and narrow the gap.", "Holding 4f in the core can leave false steps in formation energy against La and Lu, which keep it in the valence. We haven't measured them in AM05. A frozen 4f shell overstates the lanthanides' contraction. In our r²SCAN tests against measured cells, insulators' volumes were typically 2% too large with Pr or Nd and 1 to 2% too small with Dy to Tm, against 0.5% too large with Y, La or Lu.", "Our PAW files hold the 4f electrons of Tm in the core, as those of a trivalent ion, so its 4f moments and levels are left out unless a method treats that shell by name."]}, "notes": ["Tm is calculated as trivalent, with its 4f electrons held in the core, so their moment and levels are left out."], "values": {"volume_Å3_per_atom": 24.05, "density_g_per_cm3": 5.71, "band_gap_eV": 1.04, "least_direct_gap_eV": 1.04, "magnetic_order_without_4f_moments": "none"}, "structure": {"origin_choice": 2, "cell": {"a": 11.044}, "sites": [["Tm", "16c", 0, 0, 0], ["Cd", "8b", 0.375, 0.375, 0.375], ["S", "32e", 0.2423, 0.2423, 0.2423]], "relaxed_in": "AM05", "starting_structure": "a calculated one from the Materials Project", "before_relaxation": {"space_group": "Fd-3m", "origin_choice": 2, "cell": {"a": 11.115}, "sites": [["Tm", "16c", 0, 0, 0], ["Cd", "8b", 0.375, 0.375, 0.375], ["S", "32e", 0.242, 0.242, 0.242]]}}, "notes_on_the_results": {"notes": ["Relaxed Tm₂CdS₄: space group Fd-3m, 14 atoms in the primitive cell, 24.05 Å³ per atom, 5.71 g/cm³", "Neighbours: Tm has 6 S at 2.68 Å [TmS₆ octahedron, angles 86 to 94°]. Cd has 4 S at 2.54 Å [CdS₄ tetrahedron]. S has 1 Cd at 2.54 Å and 3 Tm at 2.68 Å. The shortest Tm–Tm distance is 3.90 Å.", "Elemental S couldn't be calculated in AM05, so there is no formation energy.", "Holding 4f in the core can leave false steps in formation energy against La and Lu, which keep it in the valence. We haven't measured them in AM05. A frozen 4f shell overstates the lanthanides' contraction. In our r²SCAN tests against measured cells, insulators' volumes were typically 2% too large with Pr or Nd and 1 to 2% too small with Dy to Tm, against 0.5% too large with Y, La or Lu. Tm's empty 4f level may really lie below the conduction band, and narrow the gap.", "Magnetism: no moments survive from a start with parallel spins. Tm's 4f moment is left out, since its 4f electrons are held in the core.", "Band gap (AM05): 1.04 eV, direct, at Γ."]}, "run_times": {"this_calculation": ["The learned potential PET-OMat, first guess at the structure, which DFT may not use (14 atoms): 7 s on 4 vCPUs (AMD EPYC).", "VASP, AM05 single point, 2 runs (14 atoms): 42 s (16 k-points, spin-polarised, light settings) and 61 s (4×4×4 k-mesh) on 16 vCPUs.", "The learned potential PET-OMat, finite-difference Hessian to precondition DFT's relaxation (14 atoms): 8 s on 4 vCPUs (AMD EPYC).", "VASP, AM05 relaxation (14 atoms, 16 k-points, 3 steps): 50 s on 16 vCPUs (AMD EPYC).", "VASP, AM05 single point with band energies (14 atoms, 3×3×3 k-mesh, bands at 22 k-points): 93 s on 16 vCPUs (AMD EPYC).", "Together these used 67 vCPU-minutes."]}}